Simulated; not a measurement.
{"formula": "NaInSnF6", "space_group": "P4_2nm", "property": "electric field gradients and quadrupole couplings", "method": {"name": "r²SCAN", "program": "dft", "known_error": "In our tests on 74 crystals, 83 quadrupole couplings of various elements lay typically 10% from the measured ones, and within 25% four times in five, though small ones can be far off."}, "notes": ["The gradients are for atoms at rest. Vzz is the tensor's principal value of largest size. A coupling is the size of eQVzz/h, for the isotope's tabulated quadrupole moment Q (Stone, IAEA, INDC(NDS)-0833, 2021). A site's number counts its element's sites in the structure's order.", "Spin–orbit coupling is left out, which can move the gradients at and beside In and Sn. In our tests it moved some heavy elements' by next to nothing, and Bi's in Bi₂Se₃ by over half.", "The remaining notes are on the crystal's structure and ground state.", "The gap of a halide in r²SCAN is typically 25 to 35% too narrow, by our tests."], "caution": "Some of these results are doubtful; see the notes after them.", "values": {"sites": {"Na": {"Vzz_1e21_V_per_m2": -1.14, "asymmetry": 0.89, "isotope": "23Na", "quadrupole_coupling_size_MHz": 2.87, "highest_NQR_line_MHz": 1.61}, "In": {"Vzz_1e21_V_per_m2": 7.16, "asymmetry": 0.68, "Vzz_axis": "at right angles to c (towards a neighbouring F)", "isotope": "115In", "quadrupole_coupling_size_MHz": 134, "highest_NQR_line_MHz": 21.4}, "Sn": {"Vzz_1e21_V_per_m2": 5.53, "asymmetry": 0.89}, "F1": {"Vzz_1e21_V_per_m2": 7.22, "asymmetry": 0.45}, "F2": {"Vzz_1e21_V_per_m2": 8.81, "asymmetry": 0.21}, "F3": {"Vzz_1e21_V_per_m2": 8.66, "asymmetry": 0.51}}}, "structure": {"cell": {"a": 5.143, "c": 10.865}, "sites": [["Na", "2a", 0, 0, 0], ["In", "2a", 0, 0, 0.3331], ["Sn", "2a", 0, 0, 0.6734], ["F", "4c", 0.1823, 0.1823, 0.1844], ["F", "4c", 0.1986, 0.1986, 0.4665], ["F", "4c", 0.2053, 0.2053, 0.8265]], "relaxed_in": "r²SCAN", "starting_structure": "a calculated one from the Alexandria database"}, "ground_state": {"method": "r²SCAN", "program": "dft", "energy_above_hull_meV_per_atom": 52, "magnetic_order": "none"}, "notes_on_the_results": {"notes": ["By Löwdin's projections, In's p orbital along the axis of Vzz holds 0.33 electrons, and the two across it 0.33 each on average. These counts move charge from anions to cations, so they compare only between sites with like neighbours, and to about 0.03 electron. In our tests an imbalance of under 0.2 electron followed the gradient poorly.", "Where the asymmetry is near 1, Vzz's sign and axis say little."]}, "run_times": {"this_property": ["r²SCAN single point with electric field gradients (18 atoms, 128 k-points): 26 s on 4 vCPUs (Intel Xeon).", "r²SCAN single point (18 atoms, 128 k-points): 36 s on 4 vCPUs (Intel Xeon).", "Together these used 4.1 vCPU-minutes."]}}